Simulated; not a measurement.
{"formula": "Ba2TaN3", "space_group": "C2/c", "property": "Bader charges", "method": {"name": "r²SCAN, with Bader's analysis of the density", "program": "our DFT code", "known_error": "In our tests on over 100 crystals, our DFT code's and VASP's mean charges of an element differed by 0.01 e in the median, and by about 0.3 e at most, in perchlorates, where our DFT code's match a calculation with all the electrons."}, "notes": ["A Bader charge is not an oxidation state: in a salt it's usually smaller, and in an alloy it also counts how the atoms share the space.", "Our own script averages the atoms' charges, and gives any maximum of the density on a bond between two like atoms of a non-metal or metalloid to those atoms.", "The values leave out spin–orbit coupling.", "The remaining notes are on the crystal's structure and ground state.", "One of its competing phases is an azide, and r²SCAN makes azides too stable beside N₂. So an azide can seem stable though the real one would release energy by giving off N₂.", "The gap in r²SCAN is typically 20 to 30% too narrow, by our tests."], "values": {"mean_charges_e": {"Ba": 1.42, "Ta": 2.32, "N": -1.72}, "mean_basin_volumes_Å3": {"Ba": 26.1, "Ta": 12.3, "N": 19.0}}, "structure": {"cell": {"a": 6.171, "b": 11.853, "c": 13.303, "beta": 91.19}, "sites": [["Ba", "8f", 0.2435, 0.1141, 0.4238], ["Ba", "8f", 0.2495, 0.1977, 0.859], ["Ta", "8f", 0.2403, 0.4972, 0.3336], ["N", "4e", 0, 0.0072, 0.25], ["N", "4e", 0, 0.5599, 0.25], ["N", "8f", 0.1911, 0.3428, 0.3713], ["N", "8f", 0.2255, 0.0903, 0.0503]], "relaxed_in": "r²SCAN", "starting_structure": "a calculated one from the Materials Project"}, "ground_state": {"method": "r²SCAN", "program": "our DFT code", "energy_above_hull_meV_per_atom": 0, "magnetic_order": "none"}, "run_times": {"this_property": ["Our DFT code, r²SCAN single point with Bader charges (24 atoms, 108 k-points): 18 s on 16 vCPUs (AMD EPYC)."]}}